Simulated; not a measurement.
{"formula": "Cr4RuIr3", "space_group": "I4/mmm", "property": "magnetic ordering temperature, exchange couplings and magnons", "method": {"name": "r²SCAN linear response, with a classical Monte Carlo", "program": "The DFT code and UppASD 6.0.2"}, "notes": ["The spins are turned slightly, with all the electrons free to relax, and the energy is mapped on E = −Σ J e·e over pairs of unit vectors, so a positive J favours parallel spins.", "The model leaves out anisotropy, which can hold a collinear order against a small gain.", "The Curie–Weiss temperature is much rougher than an ordering temperature, and can have the wrong sign where couplings compete.", "A coupling's neighbours are the number of such pairs that an atom of its first site has, on average.", "The values leave out spin–orbit coupling.", "The remaining notes are on the crystal's structure and ground state.", "r²SCAN puts the magnetic metals Cr, Fe and Co too low in energy beside many of their compounds, so one that has been made can seem unstable, most of all where that element is among its competing phases.", "r²SCAN can give a metal moments that are too large, or that the real one lacks, and can choose the wrong order.", "r²SCAN's large moments on Cr made several metals' volumes over 5% too large in our tests."], "caution": "Some of these results are doubtful; see the notes after them.", "structure": {"cell": {"a": 3.827, "c": 14.81}, "sites": [["Cr", "8g", 0, 0.5, 0.1249], ["Ru", "2a", 0, 0, 0], ["Ir", "2b", 0, 0, 0.5], ["Ir", "4e", 0, 0, 0.2497]], "relaxed_in": "r²SCAN", "starting_structure": "a calculated one from the Alexandria database"}, "values": {"neel_temperature_K": 696, "mean_field_temperature_K": 1040, "curie_weiss_temperature_K": -687, "model_keeps_the_order": false, "magnon_bandwidth_meV": null, "mean_spins_with_what_they_induce_μB": {"Cr": 2.22}, "chief_couplings": [{"pair": "Cr–Cr", "distance_Å": 2.71, "neighbours": 4, "spins": "opposed", "J_meV": -56.6}, {"pair": "Cr–Cr", "distance_Å": 3.7, "neighbours": 1, "spins": "parallel", "J_meV": -32.0}, {"pair": "Cr–Cr", "distance_Å": 3.7, "neighbours": 1, "spins": "parallel", "J_meV": -22.5}, {"pair": "Cr–Cr", "distance_Å": 3.83, "neighbours": 4, "spins": "parallel", "J_meV": -6.2}, {"pair": "Cr–Cr", "distance_Å": 4.59, "neighbours": 4, "spins": "opposed", "J_meV": -8.1}, {"pair": "Cr–Cr", "distance_Å": 4.59, "neighbours": 4, "spins": "opposed", "J_meV": -2.4}, {"pair": "Cr–Cr", "distance_Å": 5.33, "neighbours": 6, "spins": "parallel", "J_meV": 8.4}, {"pair": "Cr–Cr", "distance_Å": 5.33, "neighbours": 2, "spins": "parallel", "J_meV": 3.5}, {"pair": "Cr–Cr", "distance_Å": 5.41, "neighbours": 4, "spins": "parallel", "J_meV": 8.5}]}, "ground_state": {"method": "r²SCAN", "program": "dft", "energy_above_hull_meV_per_atom": 53, "magnetic_order": "antiferromagnetic"}, "notes_on_the_results": {"notes": ["In this calculation it is a metal.", "All of one atom's couplings add up to: Cr +269 meV. In such a sum each counts as positive where it favours this order. The model fades them out between 12 and 24 Å, and each sum is of the faded ones, though the chief couplings are given whole. In the model, parallel spins lie 223 meV per spin above this order, with the structure held.", "Cooled in UppASD, the model ends in a spiral or canted state, 0.53 meV per spin below this order. That gain is 0.4% of the cooled state's energy. In that state the Cr–Cr pairs at 3.70 Å that are parallel in this order have a mean cosine of +0.64, and the Cr–Cr pairs at 5.33 Å that are parallel in this order have a mean cosine of +0.64.", "In a classical Monte Carlo (UppASD) the cooled state orders at 696 K, against 1040 K in mean field. That state isn't the collinear order that was calculated, but is nearly level with it and has no net moment either, so its temperatures are taken for the crystal's. Couplings that oppose this order cancel 46% of those that favour it. The Monte Carlo's figure is sensitive to errors in that share.", "The response is on a k-mesh of 400 points, with a smearing of 0.1 eV.", "A metal's distant couplings converge slowly. In our test on 142 metals of up to 16 atoms, by the force theorem, a k-mesh 1.5 times as fine, with the couplings faded out by 36 Å, changed the mean-field temperature by a median 1%. It changed those stiffnesses and magnon speeds that we would give as values by a median 3%, and one in ten by over 14%, and it reversed the order's stability against small turns in 9 of the metals."]}, "run_times": {"this_property": ["r²SCAN single point (16 atoms, 64 k-points, spin-polarised, light settings): 16 s on 4 vCPUs (Intel Xeon).", "r²SCAN single point with exchange couplings (16 atoms, 400 k-points, spin-polarised): 22 min on 16 vCPUs (Intel Xeon).", "UppASD, classical Heisenberg Monte Carlo temperature scan with the model's ground state (8 spins and 8,432 couplings per cell, supercells of some thousands of spins): 23 min on 4 vCPUs (Intel Xeon).", "Together these used 7.4 vCPU-hours."]}}